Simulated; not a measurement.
{"formula": "Zr9Mo4O3", "space_group": "P6_3/mmc", "property": "pair of antisites", "of": {"defect": "Mo and Zr on each other's sites", "charge": 0}, "method": {"name": "r²SCAN supercell, relaxed in a fixed cell", "program": "dft", "known_error": "It wasn't checked against measurement; in seven tests a larger cell changed it by up to 0.34 eV, and may change it by more where the two atoms aren't neighbours or leave their sites."}, "notes": ["Two nearby atoms of unlike elements, from among Mo and Zr, were exchanged in a supercell of 96 atoms that repeats every 12.1 Å, and all atoms were relaxed in the fixed cell.", "An element's sites are numbered in the order in which the structure lists them."], "structure": {"cell": {"a": 8.654, "c": 8.493}, "sites": [["Zr", "6h", 0.4539, 0.9078, 0.25], ["Zr", "12k", 0.2052, 0.4104, 0.562], ["Mo", "2a", 0, 0, 0], ["Mo", "6h", 0.1077, 0.2154, 0.25], ["O", "6g", 0.5, 0, 0]], "relaxed_in": "r²SCAN", "starting_structure": "a calculated one from the Materials Cloud three-dimensional crystals database, as copied in the data set Massive Atomic Diversity"}, "values": {"energy_to_exchange_two_nearby_atoms_eV": 2.11}, "ground_state": {"method": "r²SCAN", "program": "dft", "energy_above_hull_meV_per_atom": 0, "magnetic_order": "none"}, "notes_on_the_results": {"notes": ["The cheapest pair is Mo2–Zr1 (2.93 Å), whose exchange takes 2.11 eV.", "The mean distance to the atoms that were nearest to each site goes from 2.80 to 2.83 Å with Zr on Mo2's site (5 Mo and 1 Zr, which end at 2.72 to 2.93 Å) and from 2.23 to 2.19 Å with Mo on Zr1's site (2 O).", "A learned potential (PET-OMat) finds the crystal itself ready to distort, which may be its own error, so DFT started from the undistorted crystal. Other minima weren't looked for, and one may be lower. Also relaxed: Mo1–Zr1 (4.87 Å), 0.02 eV higher; Mo1–Zr2 (3.12 Å), 0.28 eV higher; Mo2–Zr2 (3.03 Å), 0.37 eV higher; Mo2–Zr2 (3.11 Å), 0.45 eV higher. Part of that comparison is only on the relaxation's coarser k-points."]}, "run_times": {"this_property": ["The learned potential PET-OMat, relaxations of a supercell with an antisite pair (96 atoms, 5 defect positions): 47 s on 16 vCPUs (AMD EPYC).", "r²SCAN relaxation in a fixed cell, 6 runs (96 atoms, 3×3×3 k-mesh): from 5.7 min (4 steps) to 12 min (7 steps) on 16 vCPUs (AMD EPYC), summing to 48 min.", "r²SCAN single point, 11 runs: from 47 s (32 atoms, 324 k-points) to 16 min (96 atoms, 3×3×3 k-mesh, spin-polarised) on 16 vCPUs (AMD EPYC), summing to 2.2 h.", "r²SCAN single point (32 atoms, 81 k-points): 44 s on 4 vCPUs (AMD EPYC).", "r²SCAN single point, 2 runs (96 atoms, 108 k-points): 7.3 to 8.0 min each on 32 vCPUs (AMD EPYC).", "Together these used 56 vCPU-hours.", "Its runs, timed or not, include those on the perfect crystal."]}}